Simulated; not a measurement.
{"formula": "YAlO3", "space_group": "Pnma", "property": "band gap's change with temperature", "method": {"name": "the non-adiabatic theory of Allen, Heine and Cardona, with r²SCAN's electrons and harmonic phonons from displaced atoms in a supercell, and a learned potential's thermal expansion", "program": "VASP 6.6.1, with our DFT code for the Born charges, the electronic permittivity and the expansion's effect on the gap; UPET 0.3.1 for the learned potentials; phonopy 4.13.0 to test the phonons; and our own scripts for the force constants, the longest polar waves, Fröhlich's estimate and the expansion", "known_error": "In our tests on tetrahedral group IV, III–V and II–VI semiconductors, 12 slopes near 300 K were typically 12% off measurement, mostly too gentle, and 15 zero-point shifts 40% off (most against the values in Miglio et al., arXiv:2011.12765), mostly too large in size, but other crystals may err far more: in LiH the method missed nearly all of the gap's measured fall from 0 to 300 K."}, "notes": ["Each shift, and each change of the cell, is from the static crystal, whose atoms are at rest. A band edge's shift is positive upward in energy. The edges' wave vectors are the ground state's, and a real or warm crystal may order its valleys otherwise. Excitons, spin–orbit coupling and the phonons' anharmonicity are left out.", "The thermal expansion is by the quasi-harmonic approximation to first order, in the learned potential PET-OMAD, on a structure that the potential relaxed and DFT didn't. Its strains are put on the cell that is given, and DFT gives their effect on the gap.", "Such potentials' expansions are typically 10 to 20% off measurement, and sometimes far more, and they often err on which axis expands more.", "The phonons were calculated in one supercell, of 80 atoms and with one wave vector for its electrons, and interpolated to a mesh of 14×10×14, with a correction for longer polar waves.", "A broadening of the levels by 20 meV leaves the polar phonons' part of the slope unsure by about 20%, and usually too steep.", "Fröhlich's binding, αħω, is what the field of the polar phonons alone would give a carrier at its band edge, and is only for comparison. Its mass is the square of the mean of √m over directions and over the edge's bands, a polar phonon's energy from the edge.", "A band edge's k is in the reciprocal vectors of the cell that is given.", "The gap at 300 K is the ground state's gap plus the shift, so it has that gap's error.", "The remaining notes are on the crystal's structure and ground state.", "The gap in r²SCAN is typically 20 to 30% too narrow, by our tests."], "values": {"slope_at_300_K_meV_per_K": -0.76, "zero_point_shift_meV": -620, "shift_at_300_K_meV": -733, "change_from_0_to_300_K_meV": -113, "band_gap_at_300_K_in_r²SCAN_eV": 5.52, "by_vibrations_at_a_fixed_lattice": {"slope_at_300_K_meV_per_K": -0.71, "zero_point_shift_meV": -600, "shift_at_300_K_meV": -705}, "by_thermal_expansion": {"slope_at_300_K_meV_per_K": -0.05, "zero_point_shift_meV": -19, "shift_at_300_K_meV": -27}, "valence_edge_at_a_fixed_lattice": {"at": "Γ", "slope_at_300_K_meV_per_K": 0.3, "zero_point_shift_meV": 293, "shift_at_300_K_meV": 333}, "conduction_edge_at_a_fixed_lattice": {"at": "a point near k = (0, 0, 0.13)", "slope_at_300_K_meV_per_K": -0.41, "zero_point_shift_meV": -307, "shift_at_300_K_meV": -372}, "frohlich_coupling": {"hole": 3.8, "electron": 3.8}, "frohlich_binding_meV": {"hole": 309, "electron": 308}, "frohlich_mass_m_e": {"hole": 2.1, "electron": 2.1}, "mean_electronic_permittivity": 3.8, "mean_static_permittivity": 16.5, "mean_polar_phonon_meV": 80, "mean_phonon_meV": 51, "rms_displacement_along_one_axis_pm": {"O": {"0 K": 5.1, "300 K": 6.6}, "Al": {"0 K": 4.1, "300 K": 5.5}, "Y": {"0 K": 3.4, "300 K": 6.1}}, "volume_change_in_a_learned_potential_percent": {"0 K": 0.88, "300 K": 1.21}, "axes_change_at_300_K_in_a_learned_potential_percent": {"a": 0.32, "b": 0.45, "c": 0.43}}, "measured": ["Measured: electronic permittivity 3.677 (orthorhombic distorted perovskite (Pbnm), single crystal, along a, 300 K, spectroscopic ellipsometry).", "Measured: electronic permittivity 3.7 (orthorhombic distorted perovskite (Pbnm), single crystal, along c, 300 K, spectroscopic ellipsometry).", "Measured: electronic permittivity 3.625 (orthorhombic distorted perovskite (Pbnm), single crystal, along b, 300 K, spectroscopic ellipsometry).", "Measured: static permittivity 15.7 (at 10 GHz).", "Measured: static permittivity 16 (298 K)."], "structure": {"cell": {"a": 5.326, "b": 7.378, "c": 5.18}, "sites": [["Y", "4c", 0.0528, 0.25, 0.4879], ["Al", "4a", 0, 0, 0], ["O", "4c", 0.4783, 0.25, 0.584], ["O", "8d", 0.2066, 0.5443, 0.7063]], "relaxed_in": "r²SCAN", "starting_structure": "a calculated one from the Materials Project"}, "ground_state": {"method": "r²SCAN", "program": "our DFT code", "energy_above_hull_meV_per_atom": 0, "band_gap_eV": 6.26, "magnetic_order": "none"}, "notes_on_the_results": {"notes": ["A second learned potential, PET-MAD, gives its own expansion, likewise of a structure that it relaxed, which moves the gap by −19 meV at 0 K and −27 meV at 300 K, with a slope of −0.055 meV/K.", "Halving that mesh moves the shifts at 0 and 300 K by 9 and 10 meV, and the slope by 0.03 meV/K.", "In VASP's runs for the vibrations, the gap between the wave vectors of the ground state's edges is 6.25 eV before any shift."]}, "run_times": {"this_property": ["Our DFT code, r²SCAN single point, 8 runs (20 atoms): from 7 s (54 k-points) to 13 s (200 k-points) on 4 vCPUs, summing to 96 s.", "Our DFT code, r²SCAN DFPT permittivity and Born charges with their ground state (20 atoms, 54 k-points, 54-point k-mesh for the density and further k-points of its own for the field's response): 7 s on 16 vCPUs (AMD EPYC).", "The learned potential PET-OMAD, relaxation, and quasi-harmonic phonons in supercells (20-atom unit cell): 3.0 min on 4 vCPUs (Intel Xeon).", "Our DFT code, r²SCAN single point with band energies, 11 runs (20 atoms, 54 k-points): from 7 s (bands at 1 k-point) to 12 s (bands at 44 k-points) on 4 vCPUs (AMD EPYC), summing to 1.9 min.", "The learned potential PET-MAD, relaxation, and quasi-harmonic phonons in supercells (20-atom unit cell): 4.8 min on 4 vCPUs (Intel Xeon)."]}}